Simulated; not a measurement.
{"formula": "Y7Ni2Zn", "space_group": "P4/mbm", "property": "orbital make-up of the electronic states", "method": {"name": "r²SCAN, with Löwdin's projections of the states", "program": "our DFT code", "known_error": "In our tests on 61 crystals, our DFT code and VASP agreed within 0.05 eV on a centre and 1 point on a share nine times in ten, but another choice of orbitals often changes a share by 10 to 60% of itself, and typically moves a centre by 0.1 eV, or by 0.3 for an early metal's d and 0.7 for a metal's p."}, "notes": ["Our DFT code projects the states on free atoms' orbitals, made orthogonal by Löwdin's method, and our own script averages over energy, so counts and shares are approximate.", "A shell's centre is the mean energy of the middle 80% of its filled states, over all its element's atoms, and its marks are the means around their 10% and 90% points. Its count includes its share of the bonds, so a formally empty shell has one too.", "In our tests against measurement (in arXiv:1505.05245 and arXiv:2007.11150), r²SCAN put the d states of Zn and Cd 1.6 to 3.2 eV too high.", "Energies are from the Fermi level, and states are counted down to −12 eV, or −17 for Y 4d and Zn 3d. A shell may have gaps between its marks, so its centre is a mean and needn't be a level. Weight in a distant band can pull a mark far out, and the centre too.", "Densities of states are of both spins, and are converged to about 5%, except beside narrow peaks and in dips. Those at the Fermi level are averaged over about 0.1 eV, so beside a steep edge they take in its tail.", "The rest of the states lies in shells that aren't named, such as most elements' outer s, or in no orbital, as between the atoms. Most metals' empty p shells aren't projected on, so their neighbours' counts and shares take in part of that weight.", "The d shell of Y is wide enough to take in part of the neighbours' states, so its weight in the filled states and at the Fermi level can be too high."], "caution": "The crystal's structure or ground state is in some doubt; see the notes after the results.", "structure": {"cell": {"a": 11.915, "c": 3.617}, "sites": [["Y", "2c", 0, 0.5, 0.5], ["Y", "4g", 0.1844, 0.6844, 0], ["Y", "8j", 0.059, 0.2054, 0.5], ["Ni", "4g", 0.3661, 0.8661, 0], ["Zn", "2a", 0, 0, 0]], "relaxed_in": "r²SCAN", "starting_structure": "a guess, made by putting other elements into another crystal's structure, and relaxing or resizing it with learned potentials"}, "values": {"filled_shells": {"Y 4d": {"electrons_per_atom": 2.2, "centre_eV": -1.26, "lower_mark_eV": -3.0, "upper_mark_eV": -0.2}, "Ni 3d": {"electrons_per_atom": 8.9, "centre_eV": -1.95, "lower_mark_eV": -2.3, "upper_mark_eV": -1.4}, "Zn 3d": {"electrons_per_atom": 9.9, "centre_eV": -7.05, "lower_mark_eV": -7.1, "upper_mark_eV": -7.0}}, "states_at_the_fermi_level_per_eV_per_atom": 1.1, "mean_states_per_eV_per_atom_in_ranges_from_the_fermi_level": {"−1.5 to 0 eV": 0.88, "−0.3 to 0 eV": 1.26, "0 to 0.3 eV": 1.01, "0 to 1.5 eV": 0.91}, "shares_at_the_fermi_level_percent": {"Y 4d": 76, "Ni 3d": 5, "the rest": 18}, "states_at_the_fermi_level_per_eV_per_atom_of_its_element": {"Y 4d": 1.2, "Ni 3d": 0.29, "Zn 3d": 0.019}}, "ground_state": {"method": "r²SCAN", "program": "our DFT code", "energy_above_hull_meV_per_atom": 17, "magnetic_order": "ferromagnetic", "kind_of_order_is_decided_in_this_method": false}, "notes_on_the_results": {"notes": ["Within 1.5 eV of the Fermi level the density of states, per eV and atom and averaged over about 0.1 eV, is highest (1.28) at −0.15 eV. Within 1.5 eV of the Fermi level it is lowest (0.49) at −1.00 eV.", "The remaining notes are on the crystal's structure and ground state.", "The magnetic order is undecided, since the lowest states are too close to rank with confidence. DFT often gives a metal weak moments that the real one lacks, so this one's may not be real."]}, "run_times": {"this_property": ["Our DFT code, r²SCAN single point with density of states (20 atoms, 90 k-points, 648-point k-mesh for the density of states, spin-polarised): 3.0 min on 16 vCPUs (AMD EPYC)."]}}